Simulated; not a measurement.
{"molecule": "Ir(acac)(chd)", "what": "The cross section and rate for the ionisation of (acetylacetonato)(1,3-cyclohexadiene)iridium by electrons, with its polarisability, in the gas", "formula": "C11H15IrO2", "ligands": {"acac": "acetylacetonato", "chd": "1,3-cyclohexadiene"}, "about": "Each species is calculated as one molecule in vacuum, in its lowest form found. Molecules are chosen to fill series, and some have never been made.", "series": ["The ions of M(acac)(chd), in the gas", "The ions of Ir(chd)X, in the gas", "The ions of Ir(acac)L (L neutral), in the gas"], "method": {"structure": "The lowest form found of the neutral, a singlet, from starts that the learned potential OrbMol-v2 proposed. It was relaxed in ωB97X-D3(BJ), in PySCF.", "cross_section": "The binary-encounter-Bethe (BEB) model of Kim and Rudd (Phys. Rev. A 50, 3954), a formula with no fitted constant, on the binding and kinetic energies of Hartree–Fock orbitals from PySCF 2.15.1. Those are in def2-TZVP. The level with the largest share (45%) of the orbital that ωB97X-D3(BJ)'s ion lacks is moved to ωB97M-V's vertical ionisation energy, as is any that lies above that, and the others keep Hartree–Fock's energies, which are often too deep. The rates depend strongly on those levels, so they're rougher than the peak. It's the total over all the ions that a collision gives, but leaves out excitation followed by autoionisation. Orbitals of like energies are listed together. Atoms beyond Ne have that basis uncontracted, and SBKJC core potentials, after Huo and Kim (Chem. Phys. Lett. 319, 576). Ionisation from those cores is left out.", "on_G₀W₀'s_levels": "The same sum, on ωB97X-D3(BJ)'s orbitals in that basis, with their binding energies from PySCF's G₀W₀ (density-fitted, by analytic continuation), and with no level moved. Each estimates a band of the photoelectron spectrum, without spin–orbit coupling, though beyond about 20 eV a real band often breaks up into satellites. Levels that DFT puts deeper than 40 eV only keep DFT's energies, and are marked so. A level's make-up is Löwdin's, in the free atoms' orbitals.", "dipole_and_polarisability": "ωB97M-V without its VV10 term, in PySCF, with all electrons in x2c-TZVPPall and diffuse functions. The polarisability is the electronic part alone, from the dipole in small static fields."}, "checks_against_measurements": ["On 1 measured peak cross section of a transition metal's compound, BEB on Hartree–Fock's levels is off by 0.30 Å² (2.0%), but that is too few to judge. BEB on G₀W₀'s levels is off by 9.7%.", "The rates, and the cross sections away from the peak, aren't checked.", "On 23 measured first photoelectron bands of transition metals' compounds (mostly closed shells), G₀W₀ is off by a mean of 0.25 eV (2.6%) and at most 0.7 eV, which passes the limit of 5% that was set beforehand. Their deeper levels aren't checked.", "On 16 measured polarisabilities (of hydrides, halides, three metallocenes and OsO4), ωB97M-V is off by a mean of 0.31 Å³ (3.6%), which passes the limit of 6% that was set beforehand, as do its trends. It had no case like this one, so this counts as unchecked."], "vertical_ionisation_energy_eV": {"ωB97M-V": 7.01, "PBE0-D3(BJ)": 6.97, "r²SCAN-D4": 6.98, "B2GP-PLYP-D3(BJ)": 7.24}, "Hartree–Fock_orbitals_[binding_eV,kinetic_eV,electrons]": [[8.8, 46.6, 2], [9.0, 50.1, 2, "moved to the ionisation energy"], [9.1, 52.6, 2], [9.6, 51.8, 2], [9.7, 43.9, 2], [9.8, 51.0, 2], [11.7, 36.8, 2], [12.0, 53.3, 2], [12.9, 36.6, 4], [13.5, 30.8, 2], [13.5, 48.8, 2], [14.0, 45.9, 2], [14.4, 38.7, 2], [14.9, 34.0, 4], [15.3, 33.9, 6], [16.0, 32.4, 4], [16.4, 47.1, 2], [16.7, 24.6, 2], [16.7, 32.1, 2], [18.1, 35.4, 4], [18.8, 49.0, 2], [19.0, 27.5, 2], [20.2, 52.3, 2], [22.0, 47.2, 2], [22.1, 37.0, 2], [22.6, 36.9, 2], [26.0, 37.6, 2], [27.4, 39.3, 6], [28.9, 44.8, 2], [30.8, 37.7, 2], [37.4, 70.2, 4], [65.4, 59.9, 6], [112.8, 45.7, 2], [306.0, 435.9, 22], [559.2, 794.4, 4]], "BEB_cross_section_Å²": {"8 eV": 0.22, "10 eV": 1.05, "12 eV": 2.66, "15 eV": 5.73, "20 eV": 12.5, "30 eV": 23.1, "50 eV": 32.2, "70 eV": 34.4, "100 eV": 33.8, "200 eV": 27.3, "500 eV": 16.2, "1000 eV": 9.89}, "its_peak": {"eV": 78, "Å²": 34.5}, "BEB_rate_coefficient_for_Maxwellian_electrons_m³_per_s": {"kT = 2 eV": {"value": 1.5e-15, "with_the_methods'_highest_and_lowest_ionisation_energies": [1.4e-15, 1.5e-15]}, "kT = 3 eV": {"value": 9.1e-15, "with_the_methods'_highest_and_lowest_ionisation_energies": [8.8e-15, 9.2e-15]}, "kT = 5 eV": {"value": 5e-14, "with_the_methods'_highest_and_lowest_ionisation_energies": [4.9e-14, 5e-14]}, "kT = 10 eV": {"value": 2.4e-13, "with_the_methods'_highest_and_lowest_ionisation_energies": [2.4e-13, 2.4e-13]}}, "on_G₀W₀'s_levels": {"G₀W₀_levels_[binding_eV,kinetic_eV,electrons,make-up]": [[7.1, 52.7, 2, "81% Ir 5d"], [7.6, 57.1, 4, "69% Ir 5d"], [8.3, 47.2, 2, "48% C 2p, 23% O 2p"], [9.0, 45.1, 4, "50% C 2p, 26% Ir 5d"], [10.6, 52.4, 2, "44% C 2p, 35% O 2p"], [10.8, 41.3, 2, "65% C 2p"], [11.4, 47.2, 2, "43% C 2p, 32% O 2p"], [12.0, 37.4, 4, "68% C 2p"], [12.5, 36.5, 2, "54% C 2p, 23% H 1s"], [12.5, 43.1, 2, "38% O 2p, 37% C 2p"], [13.1, 38.7, 2, "44% C 2p, 30% O 2p"], [13.7, 36.0, 6, "65% C 2p, 22% H 1s"], [14.0, 37.7, 2, "56% C 2p, 24% H 1s"], [14.3, 32.5, 4, "66% C 2p, 22% H 1s"], [14.5, 44.5, 2, "53% C 2p, 31% O 2p"], [15.0, 31.8, 4, "57% C 2p, 20% O 2p"], [15.3, 25.0, 2, "71% C 2p, 22% H 1s"], [16.1, 35.7, 2, "56% C 2p"], [16.3, 35.7, 2, "37% H 1s, 34% C 2p"], [16.5, 49.2, 2, "40% O 2p, 39% C 2p"], [17.1, 26.9, 2, "58% C 2p, 25% H 1s"], [17.6, 52.5, 2, "42% O 2p"], [19.2, 47.6, 2, "37% C 2p, 27% C 2s"], [19.4, 37.9, 2, "43% C 2p, 33% C 2s"], [19.9, 37.9, 2, "39% C 2p, 35% C 2s"], [22.5, 38.6, 2, "44% C 2s, 30% C 2p"], [23.2, 41.1, 2, "59% C 2s, 23% C 2p"], [23.8, 39.9, 4, "52% C 2s, 22% C 2p"], [24.6, 45.7, 2, "54% C 2s, 22% C 2p"], [26.2, 38.3, 2, "65% C 2s"], [31.3, 70.8, 4, "58% O 2s"], [58.3, 60.6, 4, "98% Ir 5p", "DFT's"], [59.2, 60.1, 2, "97% Ir 5p", "DFT's"], [101.8, 46.7, 2, "97% Ir 5s", "DFT's"], [280.0, 435.5, 22, "99% C 1s", "DFT's"], [523.1, 793.8, 4, "100% O 1s", "DFT's"]], "BEB_cross_section_Å²": {"8 eV": 0.312, "10 eV": 1.97, "12 eV": 4.12, "15 eV": 8.53, "20 eV": 17.1, "30 eV": 29.2, "50 eV": 38.8, "70 eV": 40.8, "100 eV": 39.6, "200 eV": 31.5, "500 eV": 18.5, "1000 eV": 11.2}, "its_peak": {"eV": 73, "Å²": 40.8}, "BEB_rate_coefficient_for_Maxwellian_electrons_m³_per_s": {"kT = 2 eV": 2.4e-15, "kT = 3 eV": 1.4e-14, "kT = 5 eV": 6.9e-14, "kT = 10 eV": 3.1e-13}, "agreement": "Its first level, at 7.14 eV, is 1% below ωB97M-V's vertical ionisation energy without its spin–orbit shift. Its peak is 18% above that on Hartree–Fock's levels, and its rate at kT = 3 eV is 49% above theirs."}, "in_ωB97M-V": {"dipole_moment_D": 1.58, "mean_polarisability_Å³": 26.0}, "atoms_in_ωB97X-D3(BJ)_Å": "Ir 0.000 0.000 0.000; C -3.774 0.177 -2.158; C -2.829 0.231 -0.982; O -1.611 -0.015 -1.269; C -3.328 0.521 0.298; C -2.561 0.538 1.473; C -3.233 0.796 2.800; O -1.304 0.338 1.547; H -3.736 -0.831 -2.600; H -4.808 0.413 -1.878; H -3.430 0.884 -2.927; H -4.398 0.706 0.391; H -4.310 0.986 2.697; H -3.076 -0.074 3.456; H -2.752 1.660 3.284; C 2.035 -2.004 0.807; C 1.872 -2.191 -0.715; C 1.314 -0.927 -1.352; C 1.790 0.365 -0.973; C 1.944 0.540 0.459; C 1.592 -0.611 1.227; H 1.426 -2.742 1.353; H 3.080 -2.170 1.122; H 2.832 -2.453 -1.193; H 1.182 -3.022 -0.929; H 0.974 -1.029 -2.389; H 1.876 1.210 -1.660; H 2.152 1.523 0.891; H 1.479 -0.454 2.306", "run_times": ["ωB97X-D3(BJ) relaxations of a neutral species, with its vibrations, and its single points in four functionals and with spin–orbit coupling, and its ions at that structure, its Hartree–Fock orbitals and its dipole in small fields, in PySCF (29 atoms): 2,582 s on 16 vCPUs (AMD EPYC).", "ωB97X-D3(BJ) single points of a neutral and its cation, with the neutral's Hartree–Fock orbitals and G0W0 levels, in PySCF (29 atoms): 826 s on 32 vCPUs (AMD EPYC)."]}